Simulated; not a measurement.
{"formula": "Rb2PuHfTe4", "space_group": "P2/m", "property": "orbital make-up of the electronic states", "method": {"name": "r²SCAN+rVV10, with Löwdin's projections of the states", "program": "our DFT code", "known_error": "In our tests on 61 crystals, our DFT code and VASP agreed within 0.05 eV on a centre and 1 point on a share nine times in ten, but another choice of orbitals often changes a share by 10 to 60% of itself, and typically moves a centre by 0.1 eV, or by 0.3 for an early metal's d and 0.7 for a metal's p."}, "notes": ["Our DFT code projects the states on free atoms' orbitals, made orthogonal by Löwdin's method, and our own script averages over energy, so counts and shares are approximate.", "A shell's centre is the mean energy of the middle 80% of its filled states, over all its element's atoms, and its marks are the means around their 10% and 90% points. Its count includes its share of the bonds, so a formally empty shell has one too.", "Energies are from the Fermi level, and states are counted down to −12 eV, or −17 for Rb 4p, Pu 6d, Hf 5d, Te 5s and Te 5p. A shell may have gaps between its marks, so its centre is a mean and needn't be a level. Weight in a distant band can pull a mark far out, and the centre too.", "In reality the 5f states of Pu are much changed by spin–orbit coupling and by correlation, which are left out, so their figures are only a rough guide.", "Densities of states are of both spins, and are converged to about 5%, except beside narrow peaks and in dips. Those at the Fermi level are averaged over about 0.1 eV, so beside a steep edge they take in its tail.", "The empty d shell of Rb isn't projected on, though those of Ca, Sr and Ba are. So the other atoms' figures take in part of that weight, and can read up to about a fifth higher than they would beside one of those three.", "The rest of the states lies in shells that aren't named, such as most elements' outer s, or in no orbital, as between the atoms. Most metals' empty p shells aren't projected on, so their neighbours' counts and shares take in part of that weight.", "The d shell of Pu is wide enough to take in part of the neighbours' states, so its weight in the filled states and at the Fermi level can be too high.", "These states are calculated without spin–orbit coupling, which would split Hf 5d, Rb 4p and Te 5p.", "The remaining notes are on the crystal's structure and ground state.", "A partly filled 5f shell has several states in r²SCAN, and a calculation can end in one that is up to 0.1 eV per atom above the lowest, with another gap and another ranking of the magnetic orders. In our tests, r²SCAN's volumes for metals with moments on plutonium ran from 6% too small to 10% too large.", "The ground state's moments on plutonium are the spins alone, without the orbital moments that spin–orbit coupling brings. The real moments on plutonium, and their order, may be quite different, and in many such metals they vanish.", "DFT can miss strong correlation in the 5f bands of plutonium, so the real states at the Fermi level may be quite different.", "r²SCAN+rVV10 can give a metal moments that are too large, or that the real one lacks, and can choose the wrong order."], "caution": "The crystal's structure or ground state is in some doubt; see the notes after the results.", "structure": {"cell": {"a": 7.647, "b": 4.36, "c": 8.845, "beta": 106.21}, "sites": [["Rb", "1a", 0, 0, 0], ["Rb", "1e", 0.5, 0.5, 0], ["Pu", "1f", 0, 0.5, 0.5], ["Hf", "1g", 0.5, 0, 0.5], ["Te", "2m", 0.2558, 0, 0.7039], ["Te", "2n", 0.2872, 0.5, 0.3051]], "relaxed_in": "r²SCAN+rVV10", "starting_structure": "a calculated one from the Alexandria database"}, "values": {"filled_shells": {"Rb 4p": {"electrons_per_atom": 6.0, "centre_eV": -12.73, "lower_mark_eV": -13.1, "upper_mark_eV": -12.1}, "Pu 6d": {"electrons_per_atom": 2.0, "centre_eV": null, "lower_mark_eV": null, "upper_mark_eV": -2.0}, "Pu 5f": {"electrons_per_atom": 5.6, "centre_eV": -0.86, "lower_mark_eV": -1.8, "upper_mark_eV": -0.2}, "Hf 5d": {"electrons_per_atom": 2.7, "centre_eV": null, "lower_mark_eV": null, "upper_mark_eV": -0.5}, "Te 5s": {"electrons_per_atom": 1.7, "centre_eV": -11.59, "lower_mark_eV": -12.5, "upper_mark_eV": -10.5}, "Te 5p": {"electrons_per_atom": 4.7, "centre_eV": -3.21, "lower_mark_eV": -4.6, "upper_mark_eV": -2.1}}, "states_at_the_fermi_level_per_eV_per_atom": 0.49, "mean_states_per_eV_per_atom_in_ranges_from_the_fermi_level": {"−1.5 to 0 eV": 0.5, "−0.3 to 0 eV": 0.53, "0 to 0.3 eV": 0.41, "0 to 1.5 eV": 0.6}, "shares_at_the_fermi_level_percent": {"Pu 5f": 59, "Hf 5d": 22, "Pu 6d": 7, "Te 5p": 7, "the rest": 4}, "states_at_the_fermi_level_per_eV_per_atom_of_its_element": {"Pu 6d": 0.29, "Pu 5f": 2.28, "Hf 5d": 0.86, "Te 5s": 0.003, "Te 5p": 0.07}}, "ground_state": {"method": "r²SCAN+rVV10", "program": "our DFT code", "energy_above_hull_meV_per_atom": 33, "magnetic_order": "antiferromagnetic", "kind_of_order_is_decided_in_this_method": false}, "notes_on_the_results": {"notes": ["Part of Pu 6d lies far down, among the s bands, which pull its lower mark down to −11.6 eV, and can pull its centre too, which comes out at −4.62 eV, so neither is given as a value.", "Part of Hf 5d lies far down, among the s bands, which pull its lower mark down to −8.3 eV, and can pull its centre too, which comes out at −3.34 eV, so neither is given as a value.", "Within 1.5 eV of the Fermi level the density of states, per eV and atom and averaged over about 0.1 eV, is highest (1.16) at −1.05 eV. It stays above half of that from −1.18 to −0.93 eV. Unaveraged, it is under 0.002, as in a gap or a very light band, from about −0.93 to −0.58 eV.", "The remaining notes are on the crystal's structure and ground state.", "The magnetic order is undecided, since the lowest states are too close to rank with confidence."]}, "run_times": {"this_property": ["Our DFT code, r²SCAN+rVV10 single point with density of states, 2 runs (16 atoms, 540-point k-mesh for the density of states, spin-polarised): 9.7 min (336 k-points) and 15 min (120 k-points) on 16 vCPUs (Intel Xeon)."]}}